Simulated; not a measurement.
{"reaction": "BMe2Et → BMeEt + Me", "what": "Loss of Me from ethyldimethylborane as a radical, in the gas", "ligands": {"Me": "methyl", "Et": "ethyl"}, "about": "Each species is calculated as one uncharged molecule in vacuum, in its lowest form found, whatever its form in a real solid, liquid or vapour. Molecules are chosen to fill series, and some have never been made.", "series": ["Loss of Me from MMe2Et as a radical, in the gas", "Loss of X from BEtX2 as a radical, in the gas", "Loss of Me from BMe2Z as a radical, in the gas"], "method": {"program": "The DFT code, in Gaussian basis sets, with all electrons and scalar relativity (X2C).", "structures": "Shapes, conformers and spins were searched with the learned potential OrbMol-v2. The lowest few of each spin were then relaxed in PBE0-D3(BJ), which also gave the harmonic vibrations. That used x2c-TZVPPall on C and H, and the energies' basis on other atoms.", "energies": "Single points on those structures, each with a search for lower electronic states, in x2c-TZVPPall (quadruple zeta from K on) with added diffuse functions, and with no counterpoise correction. Open shells are unrestricted, and so is a singlet where that lowers it. Each species has the spin that is lowest in ωB97M-V, which is the main method. ωB97M(2) is a double hybrid.", "CCSD(T)": "On restricted Hartree–Fock orbitals, in x2c-TZVPPall, plus MP2's change on going to x2c-QZVPPall with added diffuse functions. Hf to Hg instead have cc-pwCVTZ-PP and cc-pwCVQZ-PP, with core potentials. The valence is correlated, with any shells just under it, and the rest is frozen. It isn't extrapolated to a complete basis.", "thermal_terms": "An ideal gas at 1 bar, of rigid rotors with PBE0-D3(BJ)'s unscaled harmonic vibrations. The entropy of modes under about 100 cm⁻¹ is damped by Grimme's formula. Only one conformer counts, so entropies and free energies of floppy molecules are rough. All the methods share these terms, and the spin–orbit shift.", "charges_and_bond_orders": "Intrinsic charges and spin populations come from the DFT code's own form of intrinsic atomic orbitals, and bond orders are Wiberg–Mayer indices in similar orbitals.", "spin_orbit_coupling": "Only degenerate radicals' first-order lowering is counted, from their PBE0 orbitals, or for a free atom from the DFT code's built-in PBE atom."}, "check_against_measurements": "This reaction counts as unchecked, as the check had too few cases like it. On 36 measured main-group bond enthalpies (nearly all to H, halogens or alkyls, and none of them to Ga or In), ωB97M-V is off by a mean of 10 kJ/mol (3.1%), and passes the marks that were set beforehand.", "check_of_the_search": "Of 139 random reactions that were searched again, with 2.5 times the effort and other random starts, 0 of 263 species and 2 of 32 saddles came out over 4 kJ/mol lower. The largest fall in a barrier was 41 kJ/mol (13%). The reaction enthalpies moved by a mean of 0.1 kJ/mol (0.04%). That leaves out 1 whose repeat hadn't ended.", "products_less_reactants": {"enthalpy_at_298_K_kJ_per_mol": {"ωB97M-V": 439.6, "PBE0-D3(BJ)": 420.6, "r²SCAN-D4": 400.3, "ωB97M(2)": 437.3, "CCSD(T)": 428.8}, "agreement": "The 5 values agree on its sign. They span 39 kJ/mol, or 9% of ωB97M-V's.", "its_parts_kJ_per_mol": {"ωB97M-V electronic energy": 458.4, "spin–orbit shift": 0.0, "PBE0-D3(BJ) zero-point energy": -24.7, "heating to 298 K": 5.9}, "PBE0-D3(BJ)_entropy_at_298_K_J_per_mol_K": 168, "ωB97M-V_Gibbs_energy_at_1_bar_kJ_per_mol": {"298 K": 390, "500 K": 354, "700 K": 319}, "D3(BJ)_dispersion's_part_of_PBE0's_value_kJ_per_mol": 7.3}, "the_broken_bond_in_PBE0-D3(BJ)": {"ligand": "Me", "distances_Å": {"B–C": 1.568}, "bond_order": 1.03, "relaxed_force_constant_N_per_m": 366, "ligand's_intrinsic_charge_e": -0.14, "ligand's_Bader_charge_e": -0.67, "electronic_energy_to_part_the_unrelaxed_fragments_kJ_per_mol": 487, "their_relaxation_afterwards_kJ_per_mol": {"the rest": -7, "the ligand": -40}}, "ceilings_on_the_rate": {"method": "A rough ceiling, as no path was searched: the equilibrium constant, times the rate at which the two products would rejoin if every collision of hard spheres 5 Å across did so, and at most kT/h. A barrier to rejoining, a change of spin or the need to line up makes the real rate lower, perhaps by powers of ten. It's the forward rate alone, in the high-pressure limit, so a small molecule at a reactor's pressure can be far slower, and a surface far faster. The rates aren't checked against measurements, and an error of 10 kJ/mol changes one 8-fold at 300 °C. The methods share their entropies, whose error can be tenfold too, and isn't in the spread.", "200 °C": {"log10_of_the_rate_per_s": {"ωB97M-V": -29.6, "PBE0-D3(BJ)": -27.5, "r²SCAN-D4": -25.3, "ωB97M(2)": -29.3, "CCSD(T)": -28.4}, "spread_across_methods_in_powers_of_ten": 4.3, "in_ωB97M-V": {"set_by": "the products' parting", "ΔH_kJ_per_mol": 441, "log10_of_the_prefactor_of_exp(−ΔH/RT)_per_s": 19.1}}, "300 °C": {"log10_of_the_rate_per_s": {"ωB97M-V": -21.1, "PBE0-D3(BJ)": -19.4, "r²SCAN-D4": -17.5, "ωB97M(2)": -20.9, "CCSD(T)": -20.1}, "spread_across_methods_in_powers_of_ten": 3.6, "in_ωB97M-V": {"set_by": "the products' parting", "ΔH_kJ_per_mol": 441, "log10_of_the_prefactor_of_exp(−ΔH/RT)_per_s": 19.0}}, "400 °C": {"log10_of_the_rate_per_s": {"ωB97M-V": -15.1, "PBE0-D3(BJ)": -13.7, "r²SCAN-D4": -12.1, "ωB97M(2)": -15.0, "CCSD(T)": -14.3}, "spread_across_methods_in_powers_of_ten": 3.0, "in_ωB97M-V": {"set_by": "the products' parting", "ΔH_kJ_per_mol": 440, "log10_of_the_prefactor_of_exp(−ΔH/RT)_per_s": 19.0}}}, "species": [{"species": "BMe2Et", "name": "ethyldimethylborane", "formula": "C4H11B", "spin": "singlet", "starts_relaxed": {"by the learned potential": 24, "by DFT, until clearly higher": 2}, "in_PBE0-D3(BJ)": {"bonds_to_the_centre": [{"ligand": "Me", "count": 2, "distances_Å": {"B–C": 1.568}, "bond_order": 1.03, "relaxed_force_constant_N_per_m": 366, "ligand's_intrinsic_charge_e": -0.14}, {"ligand": "Et", "count": 1, "distances_Å": {"B–C": 1.571}, "bond_order": 1.01, "relaxed_force_constant_N_per_m": 361, "ligand's_intrinsic_charge_e": -0.12}], "angles_degrees": {"C–B–C": [119, 120, 121]}, "centre's_charge_e": {"intrinsic": 0.4, "Bader": 2.0}, "dipole_moment_D": 0.05, "highest_filled_level_eV": -8.1, "orbital_gap_eV": 7.88, "zero_point_energy_kJ_per_mol": 371.7, "entropy_at_298_K_J_per_mol_K": 355, "strongest_harmonic_infrared_bands_[cm⁻¹,km/mol]": [[1144, 52], [1325, 111], [1338, 97], [3110, 68], [3123, 54]], "atoms_Å": "B 0.000 0.000 0.000; C 0.756 -0.320 -1.336; H 0.096 -0.249 -2.206; H 1.509 0.465 -1.488; H 1.275 -1.280 -1.359; C -0.986 1.217 0.068; H -0.965 1.873 -0.803; H -0.844 1.816 0.972; H -2.007 0.818 0.154; C -0.402 -0.543 2.577; C 0.231 -0.927 1.247; H -0.203 -1.281 3.356; H -1.487 -0.445 2.489; H -0.023 0.417 2.935; H 1.314 -1.072 1.361; H -0.117 -1.924 0.935"}}, {"species": "BMeEt", "name": "ethyl(methyl)boron", "formula": "C3H8B", "spin": "doublet", "⟨S²⟩_in_ωB97M-V": 0.751, "starts_relaxed": {"by the learned potential": 24, "by DFT, until clearly higher": 3}, "in_PBE0-D3(BJ)": {"bonds_to_the_centre": [{"ligand": "Me", "count": 1, "distances_Å": {"B–C": 1.544}, "bond_order": 1.1, "relaxed_force_constant_N_per_m": 381, "ligand's_intrinsic_charge_e": -0.12}, {"ligand": "Et", "count": 1, "distances_Å": {"B–C": 1.545}, "bond_order": 1.08, "relaxed_force_constant_N_per_m": 374, "ligand's_intrinsic_charge_e": -0.12}], "angles_degrees": {"C–B–C": [129]}, "centre's_charge_e": {"intrinsic": 0.24, "Bader": 1.37}, "centre's_intrinsic_spin_population": 0.91, "dipole_moment_D": 1.1, "highest_filled_level_eV": -4.95, "orbital_gap_eV": 4.05, "zero_point_energy_kJ_per_mol": 268.8, "entropy_at_298_K_J_per_mol_K": 329, "strongest_harmonic_infrared_bands_[cm⁻¹,km/mol]": [[1137, 31], [1342, 80], [3048, 38], [3118, 30], [3126, 24]], "atoms_Å": "B 0.000 0.000 0.000; C 0.833 1.183 -0.540; H 1.890 1.161 -0.246; H 0.394 2.086 -0.093; H 0.761 1.323 -1.620; C -0.795 -1.869 1.691; C 0.306 -0.947 1.182; H -0.437 -2.531 2.482; H -1.188 -2.489 0.883; H -1.632 -1.294 2.091; H 1.160 -1.541 0.813; H 0.736 -0.355 2.004"}}, {"species": "Me", "name": "methyl radical", "formula": "CH3", "smiles": "[CH3]", "spin": "doublet", "⟨S²⟩_in_ωB97M-V": 0.753}], "run_times": ["search over shapes, conformers and spins, with the learned potential OrbMol-v2, 3 runs (4 to 16 atoms): 14 to 30 s each on 4 vCPUs (AMD EPYC).", "PBE0-D3(BJ) relaxations and vibrations, in the DFT code, 3 runs (4 to 16 atoms): 14 to 114 s each on 4 vCPUs (AMD EPYC, Intel Xeon).", "single points in four functionals, with PBE0's charges and bond orders, in the DFT code, 3 runs (4 to 16 atoms): 15 to 78 s each on 4 vCPUs (AMD EPYC).", "CCSD(T) in a triple-zeta basis, and MP2 in a quadruple-zeta one, in the DFT code (16 atoms): 29 s on 16 vCPUs (AMD EPYC).", "CCSD(T) in a triple-zeta basis, and MP2 in a quadruple-zeta one, in the DFT code (12 atoms): 109 s on 8 vCPUs (AMD EPYC).", "CCSD(T) in a triple-zeta basis, and MP2 in a quadruple-zeta one, in the DFT code (4 atoms): 4 s on 4 vCPUs (AMD EPYC).", "PBE0-D3(BJ) single points of the two unrelaxed fragments, in the DFT code (12 atoms): 8 s on 4 vCPUs (AMD EPYC)."]}